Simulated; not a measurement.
{"formula": "NaCa2MnBr8", "space_group": "P2/m", "property": "band gap", "method": {"name": "HSE06, without phonons or spin–orbit coupling", "program": "dft", "known_error": "We have no test on such magnets, and in our tests on 44 magnetic insulators of 3d metals HSE06 missed the measured gap by 0.7 eV on average."}, "notes": ["Whether the gap is direct is judged in the zone of the magnetic cell, which is twice as large as the crystal's primitive cell and folds its bands.", "HSE06 can hold up moments and open a false gap in a compound that is really a metal, as many with one d electron or a mixed valence are.", "The remaining notes are on the crystal's structure and ground state.", "r²SCAN+U+rVV10 can choose the wrong magnetic order, or give one to a crystal that really has none."], "caution": "The crystal's structure or ground state is in some doubt; see the notes after the results.", "structure": {"cell": {"a": 6.29, "b": 8.291, "c": 6.89, "beta": 91.66}, "sites": [["Na", "1a", 0, 0, 0], ["Ca", "2l", 0.5, 0.2563, 0.5], ["Mn", "1b", 0, 0.5, 0], ["Br", "2m", 0.2724, 0, 0.6711], ["Br", "2n", 0.2395, 0.5, 0.6631], ["Br", "4o", 0.236, 0.2835, 0.1387]], "relaxed_in": "r²SCAN+U+rVV10 (U = 1.7 eV on Mn)", "starting_structure": "a calculated one from the Alexandria database"}, "values": {"band_gap_eV": 1.17, "gap_type": "indirect", "least_direct_gap_eV": 1.24, "sizes_of_the_largest_moments_within_atomic_spheres_μB": {"Mn": 4.01}}, "ground_state": {"method": "r²SCAN+U+rVV10", "program": "dft", "energy_above_hull_meV_per_atom": 71, "band_gap_eV": 0.43, "magnetic_order": "antiferromagnetic", "kind_of_order_is_decided_in_this_method": false}, "notes_on_the_results": {"notes": ["The remaining notes are on the crystal's structure and ground state.", "The magnetic order is undecided, since the lowest states are too close to rank with confidence.", "The gap depends on the order: in r²SCAN+U+rVV10 and on the same k-points, another state, with a net moment of 4.0 μB per formula unit, has a gap that is 0.10 eV narrower."]}, "run_times": {"this_property": ["HSE06 single point with band energies (24 atoms, 18 k-points, bands at 10 k-points, spin-polarised): 58 s on 32 vCPUs (Intel Xeon)."]}}